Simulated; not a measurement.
{"material": "amorphous Hf₂La₂O₇ on InGaP₂", "family": "amorphous insulators on silicon, germanium and other cubic channels", "design": {"channel": "InGaP2", "host": "La", "guest": "Hf", "share": 0.5, "nitrogen": 0}, "what": "one cell of amorphous Hf₂La₂O₇", "formula": "Hf18La18O63", "method": "Quenched from the melt with the learned potential PET-MAD, which also gave the vibrations, and relaxed with its cell in r²SCAN (our DFT code). The gap with vibrations is from one snapshot, so its difference from the gap at rest is noisy. A gap is at Γ. It passes over one filled level for every 20 anions, and up to as many empty ones that are spread over fewer than ten atoms. The optical permittivity is from r²SCAN in VASP.", "check_against_measurements": {"summary": "This method failed its check, against internal photoemission from one group on 12 channels and photoemission from seven groups on silicon. Between channels, a change in the insulator's conduction edge over the channel's valence edge was 0.68 eV off (root mean square), where 0.5 was allowed and predicting no change gives 0.70. A change of insulator was 0.69 eV off for electrons, against 0.64, and 0.87 for holes, against 0.92. Without silica, both were about twice as far off as predicting no change. Against internal photoemission, the conduction edges of insulators other than silica lay 0.5 eV too low on silicon, on average, and 0.5 eV too high on germanium. Barriers for holes were 0.7 eV too high on average, and Al₂O₃'s and HfO₂'s on silicon 0.9 to 2.3 eV too high. Nine of the alloy channels weren't compared, SiGe among them. The channel's gap, which the barrier for electrons subtracts, is unchecked, as are the density, the permittivity and the bonds.", "properties": {}}, "caveats": ["By our own rule, a cell is partly crystallised if its cations' strongest Bragg peak is over half a perfect crystal's. Glassy ones have 0.15 to 0.4 of it, and some lie between.", "The hybrid's gaps of these glasses can miss those of real films by about 2 eV either way. Silica's is 9.9 eV against a measured 8.9 (Afanas'ev and Stesmans, 2000)."], "quench_ps": 14.1, "partly_crystallised": false, "density_g_cm3": 7.307, "optical_permittivity_zz": 3.975, "gap_ev": {"r2scan": 4.189, "hse06": 5.258, "dielectric_dependent_pbe0": 6.018, "dielectric_dependent_pbe0_with_vibrations": 5.548}, "cations": {"Hf": {"anions_around": 5.889, "median_bond_angstrom": 2.082}, "La": {"anions_around": 7.222, "median_bond_angstrom": 2.51}}, "largest_force_left_ev_angstrom": 0.033, "structure_from_learned_potential": {"lattice_angstrom": [[11.493, 0.0, 0.0], [0.0, 11.493, 0.0], [0.0, 0.0, 11.493]], "sites_fractional": [["O", 0.358, 0.4041, 0.807], ["La", 0.4788, 0.6499, 0.1024], ["O", 0.9543, 0.388, 0.5464], ["O", 0.0285, 0.5537, 0.1198], ["La", 0.1732, 0.5021, 0.5703], ["La", 0.354, 0.2335, 0.4909], ["O", 0.562, 0.8207, 0.058], ["La", 0.747, 0.2219, 0.4088], ["O", 0.1137, 0.0644, 0.1671], ["O", 0.4599, 0.6419, 0.4915], ["Hf", 0.6083, 0.2997, 0.6717], ["O", 0.796, 0.6432, 0.7054], ["O", 0.6438, 0.0149, 0.9596], ["O", 0.7537, 0.4149, 0.6768], ["O", 0.1269, 0.3787, 0.3723], ["Hf", 0.9085, 0.688, 0.0795], ["Hf", 0.6444, 0.8388, 0.9011], ["Hf", 0.331, 0.7638, 0.4843], ["O", 0.2926, 0.0557, 0.6681], ["Hf", 0.5059, 0.2037, 0.2396], ["O", 0.796, 0.7906, 0.9777], ["O", 0.5825, 0.9254, 0.5412], ["La", 0.2302, 0.9855, 0.2974], ["Hf", 0.9944, 0.1748, 0.1569], ["O", 0.9022, 0.5988, 0.4044], ["O", 0.1594, 0.1059, 0.4626], ["O", 0.5773, 0.3553, 0.511], ["O", 0.7608, 0.4127, 0.3468], ["O", 0.8606, 0.0917, 0.0889], ["La", 0.7238, 0.2068, 0.0011], ["La", 0.7981, 0.9659, 0.5662], ["O", 0.8767, 0.3145, 0.8916], ["Hf", 0.9757, 0.423, 0.9914], ["O", 0.4433, 0.8902, 0.855], ["O", 0.681, 0.2438, 0.2123], ["O", 0.8357, 0.3746, 0.1045], ["O", 0.6344, 0.8139, 0.2963], ["O", 0.9806, 0.8838, 0.6233], ["O", 0.2464, 0.6202, 0.7421], ["La", 0.9519, 0.4498, 0.2804], ["La", 0.9735, 0.7381, 0.7765], ["Hf", 0.5617, 0.9567, 0.3717], ["Hf", 0.1936, 0.7463, 0.1182], ["O", 0.5868, 0.4673, 0.0355], ["O", 0.11, 0.4311, 0.8696], ["O", 0.339, 0.4392, 0.0309], ["La", 0.6129, 0.7274, 0.6213], ["O", 0.0726, 0.316, 0.0952], ["Hf", 0.5253, 0.495, 0.4191], ["La", 0.2299, 0.2216, 0.78], ["O", 0.0536, 0.7578, 0.0063], ["O", 0.2986, 0.8793, 0.1105], ["O", 0.9504, 0.2314, 0.3142], ["O", 0.004, 0.6198, 0.6167], ["O", 0.9138, 0.1485, 0.5271], ["O", 0.3916, 0.8051, 0.6454], ["O", 0.3562, 0.4324, 0.4389], ["La", 0.712, 0.5231, 0.8611], ["Hf", 0.6795, 0.4333, 0.1911], ["O", 0.1678, 0.8635, 0.7679], ["O", 0.6881, 0.8905, 0.7387], ["O", 0.709, 0.1645, 0.6569], ["Hf", 0.2578, 0.517, 0.8873], ["O", 0.5864, 0.6805, 0.8379], ["O", 0.1246, 0.8092, 0.2617], ["O", 0.2008, 0.6529, 0.4513], ["O", 0.1905, 0.8793, 0.4977], ["Hf", 0.1359, 0.9834, 0.6331], ["La", 0.4349, 0.0068, 0.0248], ["O", 0.7343, 0.02, 0.364], ["O", 0.6843, 0.5825, 0.4904], ["O", 0.1784, 0.2992, 0.5954], ["O", 0.5063, 0.3848, 0.2658], ["O", 0.372, 0.179, 0.9056], ["La", 0.4913, 0.0145, 0.6972], ["O", 0.2981, 0.6231, 0.1918], ["Hf", 0.3113, 0.7793, 0.7997], ["O", 0.5323, 0.0273, 0.2051], ["La", 0.0196, 0.7661, 0.4352], ["O", 0.5935, 0.5823, 0.2753], ["O", 0.333, 0.2107, 0.2744], ["O", 0.3033, 0.6804, 0.9551], ["O", 0.7885, 0.5839, 0.1771], ["O", 0.8949, 0.5743, 0.9314], ["La", 0.9054, 0.2542, 0.7047], ["Hf", 0.0544, 0.242, 0.4653], ["La", 0.2761, 0.4186, 0.2384], ["Hf", 0.8463, 0.5375, 0.569], ["O", 0.8669, 0.7835, 0.2277], ["Hf", 0.7441, 0.6818, 0.3346], ["O", 0.6025, 0.3299, 0.8479], ["O", 0.3984, 0.8793, 0.3744], ["O", 0.5274, 0.1372, 0.4072], ["O", 0.0615, 0.1152, 0.7271], ["O", 0.5145, 0.2175, 0.0636], ["Hf", 0.4538, 0.3324, 0.9474], ["O", 0.4566, 0.2164, 0.6683], ["La", 0.7403, 0.9329, 0.1569], ["O", 0.7952, 0.7876, 0.4774]]}, "structure_after_r2scan": {"lattice_angstrom": [[11.375, -0.157, 0.056], [-0.157, 11.506, 0.061], [0.056, 0.061, 11.672]], "sites_fractional": [["O", 0.3642, 0.4062, 0.8108], ["La", 0.4792, 0.6433, 0.097], ["O", 0.9587, 0.3886, 0.5541], ["O", 0.0315, 0.5584, 0.1151], ["La", 0.1737, 0.5016, 0.5703], ["La", 0.3596, 0.2386, 0.4894], ["O", 0.5616, 0.8185, 0.0537], ["La", 0.7412, 0.2225, 0.4109], ["O", 0.1045, 0.0693, 0.1835], ["O", 0.4612, 0.6422, 0.491], ["Hf", 0.6029, 0.2989, 0.6748], ["O", 0.7942, 0.6403, 0.7015], ["O", 0.6481, 0.0146, 0.957], ["O", 0.7521, 0.4123, 0.6742], ["O", 0.1257, 0.3807, 0.3731], ["Hf", 0.9087, 0.6908, 0.0749], ["Hf", 0.6436, 0.8378, 0.8972], ["Hf", 0.334, 0.765, 0.4857], ["O", 0.293, 0.0498, 0.6713], ["Hf", 0.5041, 0.1999, 0.2387], ["O", 0.7963, 0.7887, 0.9717], ["O", 0.5831, 0.9181, 0.5352], ["La", 0.2301, 0.9859, 0.2998], ["Hf", 0.9905, 0.1809, 0.1653], ["O", 0.9043, 0.5979, 0.404], ["O", 0.1515, 0.1032, 0.469], ["O", 0.5661, 0.356, 0.5167], ["O", 0.7577, 0.4138, 0.3496], ["O", 0.8607, 0.0966, 0.0888], ["La", 0.7233, 0.2107, 0.0051], ["La", 0.7985, 0.9649, 0.5616], ["O", 0.8708, 0.3252, 0.8908], ["Hf", 0.9782, 0.4253, 0.9941], ["O", 0.4442, 0.8914, 0.8516], ["O", 0.68, 0.2452, 0.2134], ["O", 0.841, 0.3723, 0.1091], ["O", 0.6365, 0.8132, 0.2943], ["O", 0.9789, 0.8845, 0.6206], ["O", 0.247, 0.617, 0.7434], ["La", 0.9547, 0.4538, 0.2785], ["La", 0.9747, 0.74, 0.7734], ["Hf", 0.5647, 0.9537, 0.3676], ["Hf", 0.1933, 0.7475, 0.1202], ["O", 0.5942, 0.4614, 0.0369], ["O", 0.1138, 0.4241, 0.8743], ["O", 0.3451, 0.4448, 0.0313], ["La", 0.6116, 0.7224, 0.6224], ["O", 0.0749, 0.3227, 0.1042], ["Hf", 0.5268, 0.4968, 0.4188], ["La", 0.2372, 0.2194, 0.7754], ["O", 0.0552, 0.7662, 0.0095], ["O", 0.2951, 0.8863, 0.1126], ["O", 0.9465, 0.236, 0.3201], ["O", 0.0045, 0.6215, 0.6152], ["O", 0.9068, 0.1529, 0.5306], ["O", 0.3938, 0.8023, 0.646], ["O", 0.3548, 0.4349, 0.4352], ["La", 0.7154, 0.5198, 0.8592], ["Hf", 0.6808, 0.4325, 0.1934], ["O", 0.1634, 0.8578, 0.7631], ["O", 0.6875, 0.8898, 0.7352], ["O", 0.6967, 0.1622, 0.655], ["Hf", 0.2615, 0.5161, 0.8877], ["O", 0.5859, 0.6773, 0.8395], ["O", 0.1247, 0.8061, 0.2629], ["O", 0.2034, 0.6537, 0.4519], ["O", 0.195, 0.8802, 0.4989], ["Hf", 0.1349, 0.9871, 0.628], ["La", 0.4372, 0.0057, 0.0218], ["O", 0.7366, 0.0219, 0.3623], ["O", 0.6848, 0.5822, 0.4897], ["O", 0.1832, 0.2997, 0.5917], ["O", 0.507, 0.3811, 0.2693], ["O", 0.3621, 0.1823, 0.9172], ["La", 0.4959, 0.011, 0.69], ["O", 0.2987, 0.6228, 0.189], ["Hf", 0.3085, 0.7788, 0.7973], ["O", 0.5317, 0.0253, 0.2042], ["La", 0.0227, 0.7648, 0.4399], ["O", 0.5945, 0.5818, 0.2732], ["O", 0.3307, 0.2072, 0.2783], ["O", 0.3021, 0.6823, 0.9532], ["O", 0.794, 0.5815, 0.179], ["O", 0.8993, 0.575, 0.9306], ["La", 0.9014, 0.2526, 0.7084], ["Hf", 0.0526, 0.2434, 0.4683], ["La", 0.2764, 0.4163, 0.2377], ["Hf", 0.8468, 0.5363, 0.5682], ["O", 0.8646, 0.7857, 0.2193], ["Hf", 0.7472, 0.684, 0.3308], ["O", 0.6008, 0.3268, 0.8482], ["O", 0.3983, 0.877, 0.3707], ["O", 0.5273, 0.1337, 0.4052], ["O", 0.0594, 0.1172, 0.7222], ["O", 0.5136, 0.216, 0.0657], ["Hf", 0.4534, 0.3321, 0.9512], ["O", 0.4481, 0.2153, 0.6737], ["La", 0.7405, 0.9316, 0.1504], ["O", 0.8003, 0.7887, 0.4705]]}, "run_times": ["r²SCAN and HSE06 on the channel's crystal in our DFT code (8 atoms): 85 s on 16 vCPUs (Intel Xeon).", "melt, quench and vibrations of the glass with PET-MAD, 6 runs (99 atoms): 818 to 2,254 s each on 4 vCPUs (AMD EPYC, Intel Xeon).", "r²SCAN relaxation of the glass in our DFT code, 6 runs (99 atoms): 129 to 934 s each on 16 vCPUs (AMD EPYC, Intel Xeon).", "levels of the glass in our DFT code, once with HSE06 and twice with dielectric-dependent PBE0, 6 runs (99 atoms): 466 to 1,230 s each on 16 vCPUs (AMD EPYC, Intel Xeon).", "melt and quench of the insulator on the channel with PET-MAD, 10 runs (221 atoms): 504 to 1,746 s each on 16 vCPUs (AMD EPYC, Intel Xeon).", "r²SCAN relaxation of the stack in our DFT code, 10 runs (221 atoms): 222 to 866 s each on 16 vCPUs (AMD EPYC, Intel Xeon)."]}